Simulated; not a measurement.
{"formula": "GdTiGe", "space_group": "I4/mmm", "property": "Bader charges", "method": {"name": "r²SCAN, with Bader's analysis of the density", "program": "our DFT code", "known_error": "In our tests on over 100 crystals, our DFT code's and VASP's mean charges of an element differed by 0.01 e in the median, and by about 0.3 e at most, in perchlorates, where our DFT code's match a calculation with all the electrons."}, "notes": ["A Bader charge is not an oxidation state: in a salt it's usually smaller, and in an alloy it also counts how the atoms share the space.", "Our own script averages the atoms' charges, and gives any maximum of the density on a bond between two like atoms of a non-metal or metalloid to those atoms.", "Electrons between the atoms, as in an electride, count as an atom's unless the density has a maximum there.", "The remaining notes are on the crystal's structure and ground state.", "r²SCAN can give a metal moments that are too large, or that the real one lacks, and can choose the wrong order."], "structure": {"cell": {"a": 4.073, "c": 15.552}, "sites": [["Gd", "4e", 0, 0, 0.1753], ["Ti", "4c", 0, 0.5, 0], ["Ge", "4e", 0, 0, 0.38]], "relaxed_in": "r²SCAN", "starting_structure": "a measured one from the Crystallography Open Database"}, "values": {"mean_charges_e": {"Gd": 1.3, "Ti": 0.77, "Ge": -2.07}, "mean_basin_volumes_Å3": {"Gd": 20.3, "Ti": 14.8, "Ge": 29.4}}, "ground_state": {"method": "r²SCAN", "program": "our DFT code", "energy_above_hull_meV_per_atom": 0, "magnetic_order": "ferromagnetic"}, "run_times": {"this_property": ["Our DFT code, r²SCAN single point with Bader charges (6 atoms, 800 k-points, spin-polarised): 62 s on 4 vCPUs (AMD EPYC)."]}}